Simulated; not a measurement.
{"formula": "K4AuO4", "space_group": "I4/m", "property": "Mössbauer parameters", "of": {"nucleus": "197Au"}, "method": {"name": "r²SCAN", "program": "dft", "known_error": "Those of linear gold(I) were 11 to 38% too small, and those of square-planar gold(III) up to 1.9 mm/s off, most of all where the measured one is near zero. These runs use the DFT code's usual PAW data, as the ground state did."}, "notes": ["The hyperfine field rests on the calculated magnetic order, leaves out its orbital and dipolar parts, which can be as large, and isn't given as a value. It has hardly been tested at this nucleus, and may be several times off.", "Spin–orbit coupling is left out, which can move the gradients at and beside Au. In our tests it moved some heavy elements' by next to nothing, and Bi's in Bi₂Se₃ by over half.", "The gradients are those of the magnetic state, whose order, uneven filling of the orbitals or slight distortion can give a site a gradient or an asymmetry that the structure's symmetry forbids.", "The line was fitted to shifts from −1.47 to +2.45 mm/s, so one outside that range may be further off.", "The remaining notes are on the crystal's structure and ground state.", "The ground state's two gaps alone don't show whether spin–orbit coupling has inverted the bands.", "r²SCAN can choose the wrong magnetic order, or give one to a crystal that really has none."], "caution": "The crystal's structure or ground state is in some doubt; see the notes after the results.", "values": {"sites": {"Au": {"isomer_shift_mm_per_s": null, "quadrupole_splitting_mm_per_s": 0.96, "Vzz_1e21_V_per_m2": 9.06, "asymmetry": 0, "Vzz_axis": "along c", "contact_hyperfine_field_T": null}}}, "structure": {"cell": {"a": 7.816, "c": 5.411}, "sites": [["K", "8h", 0.2022, 0.4083, 0], ["Au", "2a", 0, 0, 0], ["O", "8h", 0.0784, 0.7588, 0]], "relaxed_in": "r²SCAN", "starting_structure": "a calculated one from the Alexandria database"}, "ground_state": {"method": "r²SCAN", "program": "dft", "energy_above_hull_meV_per_atom": 57, "magnetic_order": "ferromagnetic"}, "notes_on_the_results": {"notes": ["The parameters are for atoms at rest. Velocities are for the γ ray of 77.3 keV. The splitting has the sign of eQVzz, for the ground level's tabulated quadrupole moment Q of +547 mb (Stone, IAEA, INDC(NDS)-0833, 2021).", "At Au the isomer shift comes out as +3.42 mm/s.", "At Au the calculation gives a contact hyperfine field of −39.7 T, counted as positive along the crystal's net spin moment.", "By Löwdin's projections in the DFT code, Au's d orbitals hold 8.87 electrons, and dxy + dx²−y² − (dxz + dyz)/2 − dz² is −0.79, with z along the axis of Vzz. These counts move charge from anions to cations, so they compare only between sites with like neighbours, and to about 0.03 electron. A positive imbalance makes Vzz more positive, but uneven p orbitals, which aren't counted, often outweigh it.", "The isomer shift is against a source in Pt, from the density at the nucleus by a straight line that is fitted to the measured shifts of 12 sites. It misses those by nearly a fifth of their range, so the shift isn't given as a value.", "The remaining notes are on the crystal's structure and ground state.", "In r²SCAN, a gap as narrow as this crystal's is often half the real one, or less."]}, "run_times": {"this_property": ["r²SCAN single point with electric field gradients (9 atoms, 256 k-points, spin-polarised): 21 s on 4 vCPUs (Intel Xeon).", "r²SCAN single point (9 atoms, 256 k-points, spin-polarised): 47 s on 4 vCPUs (Intel Xeon).", "Together these used 4.5 vCPU-minutes."]}}